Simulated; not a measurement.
{"formula": "VRh3", "space_group": "Pmmn", "property": "relaxed structure and formation energy", "method": {"name": "r²SCAN", "program": "dft", "known_error": "On alloys and other crystals with few anions or none in our tests, it missed measured formation enthalpies by 0.05 eV per atom and volumes by 1.5% on average. Its competing phases and elements may have used any of our builds. Put on one zero, their energies agreed within 0.13 meV per atom in nine of ten, but about one magnetic run in fifty ended in another state."}, "notes": ["A learned potential took the relaxation's first steps, and DFT finished it. No distortion of lower symmetry was looked for, except any that an order of spins or orbitals brings, so the crystal may be unstable against one.", "The hull is built from a list of measured and predicted phases of these elements, in the same method. Most of those were relaxed by a learned potential and then loosely by DFT, which in a few left the potential's cell as it was.", "In our tests the cohesive energies of 22 transition metals missed by 0.4 eV per atom on average, and a compound carries its elements' errors in proportion.", "The states at the Fermi level are averaged over about 0.1 eV.", "A label such as Rh1 counts that element's sites, in the structure's order.", "The formation energy is relative to bcc V and fcc Rh."], "caution": "Some of these results are doubtful; see the notes after them.", "values": {"formation_energy_eV_per_atom": -0.381, "energy_above_hull_meV_per_atom": 43, "cohesive_energy_eV_per_atom": 5.63, "band_gap_eV": 0.0, "states_at_fermi_level_per_eV_per_atom": 0.85, "unenhanced_sommerfeld_coefficient_mJ_per_K2_per_mol_of_atoms": 2.0, "density_g_per_cm3": 11.1, "volume_Å3_per_atom": 13.45, "magnetic_order": "none", "dimensions_of_bonding": 3, "is_polar": false, "nearest_neighbours_Å": {"Rh–Rh": 2.63, "V–Rh": 2.64}, "neighbours": {"V": "12 Rh (6 at 2.64, 2 at 2.68 and 4 at 2.70 Å) [anticuboctahedron]", "Rh1": "8 Rh (4 at 2.63, 2 at 2.67 and 2 at 2.74 Å) and 4 V (2 at 2.64 and 2 at 2.70 Å) [anticuboctahedron]", "Rh2": "8 Rh at 2.63 to 2.74 Å and 4 V (2 at 2.64, 1 at 2.68 and 1 at 2.70 Å) [anticuboctahedron]"}, "shortest_distances_of_other_pairs_Å": {"V–V": 3.79}, "lowest_mixture_of_other_formulas": [{"formula": "V3Rh7", "space_group": "C2/m", "share_of_atoms": 0.625, "formation_energy_eV_per_atom": -0.403, "structure_is_from": "Alexandria"}, {"formula": "VRh5", "space_group": "Cmmm", "share_of_atoms": 0.375, "formation_energy_eV_per_atom": -0.291, "structure_is_from": "OQMD"}], "energy_above_that_mixture_meV_per_atom": -20}, "measured": ["Measured on VRh3 (Pm-3m): volume 13.66 Å³/atom (diffraction).", "Measured on VRh3 (Pm-3m): volume 13.55 Å³/atom (diffraction)."], "structure": {"origin_choice": 2, "cell": {"a": 4.265, "b": 5.396, "c": 4.674}, "sites": [["V", "2a", 0.25, 0.25, 0.1691], ["Rh", "2b", 0.25, 0.75, 0.1631], ["Rh", "4e", 0.25, 0.0028, 0.6714]], "relaxed_in": "r²SCAN", "before_relaxation": {"source": "a calculated one from the Alexandria database", "space_group": "Pmmn", "origin_choice": 2, "cell": {"a": 4.305, "b": 5.452, "c": 4.721}, "sites": [["V", "2a", 0.25, 0.25, 0.1678], ["Rh", "2b", 0.25, 0.75, 0.1626], ["Rh", "4e", 0.25, 0.0028, 0.6709]]}}, "notes_on_the_results": {"notes": ["The crystal lies 43 meV per atom above another structure of this formula, one from the Materials Project in space group P6_3/mmc. That structure has a formation energy of −0.424 eV per atom and 13.4 Å³ per atom, and is listed with 8 atoms in its primitive cell. On its own mesh of k-points, that structure's gap is zero in r²SCAN.", "Another structure of this formula, a measured one (COD 1523066) in space group Pm-3m, lies 34 meV per atom below the crystal.", "No lower state came from starting with parallel or opposed spins."]}, "run_times": {"relaxation_and_ground_state": ["The learned potential PET-OMat, first guess at the structure, which DFT may not use (8 atoms): 13 s on 4 vCPUs (AMD EPYC).", "r²SCAN single point, 17 runs (8 atoms): from 13 s (300 k-points, light settings) to 45 s (300 k-points, spin-polarised, light settings) on 4 vCPUs (Intel Xeon), summing to 8.4 min.", "r²SCAN single point, 4 runs (16 atoms, spin-polarised, light settings): from 7 s to 16 s (both of those: 150 k-points) on 16 vCPUs, summing to 40 s.", "r²SCAN relaxation, 2 runs (8 atoms): 4 s (360 k-points, 6 steps) and 15 s (864 k-points, 4 steps) on 16 vCPUs.", "r²SCAN single point with band energies (8 atoms, 420 k-points, bands at 342 k-points): 12 s on 16 vCPUs (Intel Xeon).", "Together these used 54 vCPU-minutes."]}}